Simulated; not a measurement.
{"formula": "ScVO4", "space_group": "Cmcm", "property": "spin–orbit splittings at the band edges", "method": {"name": "r²SCAN with spin–orbit coupling", "program": "dft", "known_error": "In our tests on 11 semiconductors with no atom heavier than tellurium, r²SCAN's split-off energies were typically 5% under the measured ones (in Carrier and Wei, arXiv:cond-mat/0403409), while its gaps are usually too narrow, and its spin splittings have had only one test against measurement (Sakano et al., arXiv:1205.3005)."}, "notes": ["The bands, and so the gap, were made self-consistent with spin–orbit coupling, with no atom moved.", "The crystal has an inversion, which with time reversal keeps every level twofold, so no band's spins are split.", "Coordinates of k are in the reciprocal axes of the conventional cell.", "The remaining notes are on the crystal's structure and ground state.", "In our tests on thirteen oxides of pentavalent V, the gap in r²SCAN was from 13% narrower than the measured one to 30% wider, and more often wider."], "values": {"r²SCAN_gap_without_the_coupling_eV": 3.44, "r²SCAN_gap_with_the_coupling_eV": 3.44, "valence_top_at": "near k = (0, 0.13, 0.25)", "conduction_bottom_at": "Γ", "valence_spin_splitting_meV": 0, "valence_spin_splitting_coefficient_α_eV_Å": 0, "conduction_spin_splitting_meV": 0, "conduction_spin_splitting_coefficient_α_eV_Å": 0}, "measured": ["Measured on ScVO4 (I41/amd): optical gap 3.49 eV (77 K, lowest band of the luminescence excitation spectrum)."], "structure": {"cell": {"a": 5.682, "b": 8.43, "c": 6.518}, "sites": [["Sc", "4a", 0, 0, 0], ["V", "4c", 0, 0.3599, 0.25], ["O", "8f", 0, 0.2449, 0.0433], ["O", "8g", 0.24, 0.9752, 0.25]], "relaxed_in": "r²SCAN", "starting_structure": "a calculated one from the Open Quantum Materials Database"}, "ground_state": {"method": "r²SCAN", "program": "dft", "energy_above_hull_meV_per_atom": 13, "magnetic_order": "none"}, "notes_on_the_results": {"notes": ["Without the coupling, neither edge is a threefold level that lies clear of the other bands, so no split-off energy is given.", "The remaining notes are on the crystal's structure and ground state.", "The crystal lies 13 meV per atom above another structure of this formula, a measured one (COD 4501809) in space group I4_1/amd."]}, "run_times": {"this_property": ["r²SCAN+SOC single point with band energies (12 atoms, 60 k-points, with a search for the band edges over many further k-points): 10 s on 16 vCPUs (AMD EPYC)."]}}